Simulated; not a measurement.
{"formula": "TaMn4Zn", "space_group": "F-43m", "property": "electric field gradients and quadrupole couplings", "method": {"name": "r²SCAN", "program": "dft", "known_error": "In our tests on 74 crystals, none a known magnet or with a U, 83 quadrupole couplings lay typically 10% from the measured ones, but small ones can be far off, and in four salts with nearly degenerate d orbitals Fe's Mössbauer splittings were mostly 1.6 to 3 times too large."}, "notes": ["The gradients are for atoms at rest. Vzz is the tensor's principal value of largest size. A coupling is the size of eQVzz/h, for the isotope's tabulated quadrupole moment Q (Stone, IAEA, INDC(NDS)-0833, 2021).", "Spin–orbit coupling is left out, which can move the gradients at and beside Ta. In our tests it moved some heavy elements' by next to nothing, and Bi's in Bi₂Se₃ by over half.", "The gradients are those of the magnetic state, whose order, uneven filling of the orbitals or slight distortion can give a site a gradient or an asymmetry that the structure's symmetry forbids. Where it makes a site's atoms differ, the largest is given. An NQR line leaves out the hyperfine field of that order, which would split it.", "The remaining notes are on the crystal's structure and ground state.", "r²SCAN can give a metal moments that are too large, or that the real one lacks, and can choose the wrong order."], "caution": "Some of these results are doubtful; see the notes after them.", "values": {"sites": {"Ta": {"Vzz_1e21_V_per_m2": -5.27, "asymmetry": 0.0, "isotope": "181Ta", "quadrupole_coupling_size_MHz": 404, "highest_NQR_line_MHz": 86.5}, "Mn": {"Vzz_1e21_V_per_m2": -3.67, "asymmetry": 0.66, "Vzz_axis": "towards a neighbouring Mn", "isotope": "55Mn", "quadrupole_coupling_size_MHz": 29.3, "highest_NQR_line_MHz": 8.2}, "Zn": {"Vzz_1e21_V_per_m2": -0.65, "asymmetry": 0.0, "isotope": "67Zn", "quadrupole_coupling_size_MHz": 1.9, "highest_NQR_line_MHz": 0.571}}}, "structure": {"cell": {"a": 6.84}, "sites": [["Ta", "4a", 0, 0, 0], ["Mn", "16e", 0.6236, 0.6236, 0.6236], ["Zn", "4c", 0.25, 0.25, 0.25]], "relaxed_in": "r²SCAN", "starting_structure": "a calculated one from the Alexandria database"}, "ground_state": {"method": "r²SCAN", "program": "dft", "energy_above_hull_meV_per_atom": 152, "magnetic_order": "antiferromagnetic"}, "notes_on_the_results": {"notes": ["By Löwdin's projections, Mn's d orbitals hold 5.91 electrons, and dxy + dx²−y² − (dxz + dyz)/2 − dz² is −0.11, with z along the axis of Vzz. These counts move charge from anions to cations, so they compare only between sites with like neighbours, and to about 0.03 electron. A positive imbalance makes Vzz more positive, but uneven p orbitals, which aren't counted, often outweigh it.", "At Ta and Zn, a coarser mesh of k-points may change the gradient by up to a quarter, or by 0.04 × 10²¹ V/m² where it is small.", "The remaining notes are on the crystal's structure and ground state.", "In its magnetic order, a distortion strains the crystal by up to 0.7% and shifts atoms by up to 0.03 Å, which is averaged out in the structure that is given."]}, "run_times": {"this_property": ["r²SCAN single point with electric field gradients, 2 runs (12 atoms, spin-polarised): 27 s (490 k-points) and 51 s (1,210 k-points) on 16 vCPUs (AMD EPYC).", "r²SCAN single point (12 atoms, 490 k-points, spin-polarised): 32 s on 16 vCPUs (AMD EPYC).", "Together these used 29 vCPU-minutes."]}}